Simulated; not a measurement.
{"formula": "K2GdCl5", "space_group": "Pnma", "property": "Bader charges", "method": {"name": "r²SCAN+rVV10, with Bader's analysis of the density", "program": "our DFT code", "known_error": "In our tests on over 100 crystals, our DFT code's and VASP's mean charges of an element differed by 0.01 e in the median, and by about 0.3 e at most, in perchlorates, where our DFT code's match a calculation with all the electrons."}, "notes": ["A Bader charge is not an oxidation state: in a salt it's usually smaller, and in an alloy it also counts how the atoms share the space.", "Our own script averages the atoms' charges, and gives any maximum of the density on a bond between two like atoms of a non-metal or metalloid to those atoms.", "The remaining notes are on the crystal's structure and ground state.", "The gap of a halide in r²SCAN+rVV10 is typically 25 to 35% too narrow, by our tests.", "r²SCAN+rVV10 can choose the wrong magnetic order, or give one to a crystal that really has none."], "caution": "The crystal's structure or ground state is in some doubt; see the notes after the results.", "structure": {"cell": {"a": 12.466, "b": 8.58, "c": 7.841}, "sites": [["K", "8d", 0.1711, 0.0064, 0.0586], ["Gd", "4c", 0.006, 0.25, 0.5768], ["Cl", "4c", 0.0077, 0.25, 0.9251], ["Cl", "4c", 0.1821, 0.25, 0.3774], ["Cl", "4c", 0.295, 0.25, 0.8406], ["Cl", "8d", 0.0746, 0.5444, 0.6686]], "relaxed_in": "r²SCAN+rVV10", "starting_structure": "a calculated one from the Materials Project"}, "values": {"mean_charges_e": {"K": 0.86, "Gd": 2.11, "Cl": -0.77}, "mean_basin_volumes_Å3": {"K": 20.0, "Gd": 16.1, "Cl": 30.7}}, "ground_state": {"method": "r²SCAN+rVV10", "program": "our DFT code", "energy_above_hull_meV_per_atom": 0, "magnetic_order": "ferromagnetic", "kind_of_order_is_decided_in_this_method": false}, "notes_on_the_results": {"notes": ["The remaining notes are on the crystal's structure and ground state.", "The magnetic order is undecided, since the lowest states are too close to rank with confidence."]}, "run_times": {"this_property": ["Our DFT code, r²SCAN+rVV10 single point with Bader charges (32 atoms, 64 k-points, spin-polarised): 4.9 min on 16 vCPUs (Intel Xeon)."]}}